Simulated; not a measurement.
{"formula": "Ba3WN4", "space_group": "Pnma", "property": "Bader charges", "method": {"name": "r²SCAN, with Bader's analysis of the density", "program": "our DFT code", "known_error": "In our tests on over 100 crystals, our DFT code's and VASP's mean charges of an element differed by 0.01 e in the median, and by about 0.3 e at most, in perchlorates, where our DFT code's match a calculation with all the electrons."}, "notes": ["A Bader charge is not an oxidation state: in a salt it's usually smaller, and in an alloy it also counts how the atoms share the space.", "Our own script averages the atoms' charges, and gives any maximum of the density on a bond between two like atoms of a non-metal or metalloid to those atoms.", "The values leave out spin–orbit coupling.", "The remaining notes are on the crystal's structure and ground state.", "The gap in r²SCAN is typically 20 to 30% too narrow, by our tests."], "values": {"mean_charges_e": {"Ba": 1.41, "W": 2.27, "N": -1.63}, "mean_basin_volumes_Å3": {"Ba": 24.9, "W": 12.4, "N": 18.0}}, "structure": {"cell": {"a": 8.135, "b": 9.12, "c": 8.574}, "sites": [["Ba", "4c", 0.1744, 0.25, 0.0331], ["Ba", "8d", 0.0403, 0.5296, 0.2748], ["W", "4c", 0.2218, 0.25, 0.5136], ["N", "4c", 0.0055, 0.25, 0.4382], ["N", "4c", 0.2147, 0.25, 0.7337], ["N", "8d", 0.1735, 0.5766, 0.9532]], "relaxed_in": "r²SCAN", "starting_structure": "a calculated one from the Alexandria database"}, "ground_state": {"method": "r²SCAN", "program": "our DFT code", "energy_above_hull_meV_per_atom": 28, "magnetic_order": "none"}, "notes_on_the_results": {"notes": ["The remaining notes are on the crystal's structure and ground state.", "The crystal lies 28 meV per atom above another structure of this formula, one from the Materials Project in space group Pbca."]}, "run_times": {"this_property": ["Our DFT code, r²SCAN single point with Bader charges (32 atoms, 72 k-points): 20 s on 16 vCPUs (Intel Xeon)."]}}